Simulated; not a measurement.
{"formula": "Fr2NaMoBr6", "space_group": "Fm-3m", "property": "magnetic ground state among collinear orders", "method": {"name": "r²SCAN+U+rVV10 (U = 2.7 eV on Mo)", "program": "dft", "known_error": "On oxides and halides with a U in our tests, it told rightly whether a magnet has a net moment or is an antiferromagnet in 158 of 184, missed measured ordered moments by 0.3 μB on average, and gave an order to 10 of 11 that really have none."}, "notes": ["The moments are spins alone, and a site's is that within a sphere whose radius is about 0.4 of its atom's shortest bond. That holds only a third to three quarters of a 4d or 5d ion's spin.", "The values with spin–orbit coupling rest on a further run, with no atom moved and the spins started along c. All the others leave it out.", "Nearly all the compounds of Fr from which the hull is built are copies of like elements' compounds, so a missing competing phase is likelier than usual."], "caution": "Some of these results are doubtful; see the notes after them.", "values": {"magnetic_order": "antiferromagnetic", "kind_of_order_is_decided_in_this_method": true, "net_moment_μB_per_formula_unit": 0.0, "site_moments_μB": {"Mo": [2.31, -2.31]}, "with_spin_orbit": {"sizes_of_spin_moments_μB": {"Mo": 2.31}}, "without_it_on_the_same_k_points": {"sizes_of_spin_moments_μB": {"Mo": 2.31}}, "list_of_orders": [{"order": "the ground state's order (spins opposed in 2/3 of the Mo–Mo pairs at 7.78 Å)", "energy_meV_per_magnetic_atom": -2.4}, {"order": "spins opposed in half of the Mo–Mo pairs at 7.78 Å", "energy_meV_per_magnetic_atom": -1.8}, {"order": "parallel spins", "energy_meV_per_magnetic_atom": 0}, {"order": "no moments", "energy_meV_per_magnetic_atom": 3365}]}, "structure": {"cell": {"a": 10.996}, "sites": [["Fr", "8c", 0.25, 0.25, 0.25], ["Na", "4a", 0, 0, 0], ["Mo", "4b", 0.5, 0.5, 0.5], ["Br", "24e", 0.2615, 0, 0]], "relaxed_in": "r²SCAN+U+rVV10 (U = 2.7 eV on Mo)", "starting_structure": "a guess, made by putting other elements into another crystal's structure, with its cell estimated from like compounds, by learned potentials and a fit to DFT's volumes"}, "ground_state": {"method": "r²SCAN+U+rVV10", "program": "dft", "energy_above_hull_meV_per_atom": 0}, "notes_on_the_results": {"notes": ["By their coarse meshes of k-points, the list's energies can be several meV off.", "Spins are opposed in 2/3 of the Mo–Mo pairs at 7.78 Å and in none at 11.00 Å. The spins form alternating (100) layers, 5.5 Å apart. With its spins parallel, the net moment is 3.00 μB per formula unit, which counts the spin outside the spheres too.", "This is the lowest state found from four collinear starts. The list's distances and energies, per Mo, are from rougher runs with fewer k-points, on the structure relaxed from parallel spins. With the full k-points, and relaxed only where that promised a gain, this state lies 2.4 meV per Mo below parallel spins. Relaxing this order promised next to no gain, so its structure is the one to which the parallel start relaxed. In the list, the state at +3365 is a metal.", "The gap in r²SCAN+U+rVV10 may be too narrow, but a U on Mo or W can also open a gap in a crystal that is really a metal."]}}